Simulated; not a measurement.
{"formula": "K3FeTa2O9", "space_group": "P-3m1", "property": "relaxed structure and formation energy", "method": {"name": "r²SCAN+U (U = 2.5 eV on Fe)", "program": "dft", "known_error": "On oxides and halides with a U in our tests, it missed measured formation enthalpies by 0.03 eV per atom and volumes by 1% on average. Its competing phases and elements may have used any of our builds. Put on one zero, their energies agreed within 0.13 meV per atom in nine of ten, but about one magnetic run in fifty ended in another state."}, "notes": ["A learned potential took the relaxation's first steps, and DFT finished it. No distortion of lower symmetry was looked for, except any that an order of spins or orbitals brings, so the crystal may be unstable against one.", "The values with spin–orbit coupling rest on a further run, with no atom moved and the spins started along c. All the others leave it out.", "The hull is built from a list of measured and predicted phases of these elements, in the same method. Most of those were relaxed by a learned potential and then loosely by DFT, which in a few left the potential's cell as it was.", "The energies of the metals with a U, and of O₂, F₂ and Cl₂, each have a shift that is fitted to measured formation enthalpies.", "The states at the Fermi level are averaged over about 0.1 eV.", "A label such as K1 counts that element's sites, in the structure's order.", "The formation energy is relative to bcc K, Fe's fitted energy, bcc Ta and O₂'s fitted energy.", "Our list of phases has no other structure of this formula, so none was compared.", "r²SCAN+U can choose the wrong magnetic order, or give one to a crystal that really has none."], "caution": "Some of these results are doubtful; see the notes after them.", "structure": {"cell": {"a": 5.661, "c": 6.944}, "sites": [["K", "1a", 0, 0, 0], ["K", "2d", "1/3", "2/3", 0.336], ["Fe", "1b", 0, 0, 0.5], ["Ta", "2d", "1/3", "2/3", 0.8279], ["O", "3e", 0.5, 0, 0], ["O", "6i", 0.1687, 0.8313, 0.6697]], "relaxed_in": "r²SCAN+U (U = 2.5 eV on Fe)", "before_relaxation": {"source": "a calculated one from the Alexandria database", "space_group": "P-3m1", "cell": {"a": 5.723, "c": 7.016}, "sites": [["K", "1a", 0, 0, 0], ["K", "2d", "1/3", "2/3", 0.3358], ["Fe", "1b", 0, 0, 0.5], ["Ta", "2d", "1/3", "2/3", 0.8268], ["O", "3e", 0.5, 0, 0], ["O", "6i", 0.1689, 0.8311, 0.67]]}}, "values": {"formation_energy_eV_per_atom": -2.373, "energy_above_hull_meV_per_atom": 127, "band_gap_eV": 0.0, "states_at_fermi_level_per_eV_per_atom": 0.31, "unenhanced_sommerfeld_coefficient_mJ_per_K2_per_mol_of_atoms": 0.74, "density_g_per_cm3": 5.85, "volume_Å3_per_atom": 12.85, "magnetic_order": "ferromagnetic", "kind_of_order_is_decided_in_this_method": true, "net_moment_μB_per_formula_unit": 7.0, "formation_energy_with_spin_orbit_eV_per_atom": -2.371, "band_gap_with_spin_orbit_eV": 0.0, "states_at_fermi_level_with_spin_orbit_per_eV_per_atom": 0.33, "dimensions_of_bonding": 3, "is_polar": false, "nearest_neighbours_Å": {"Ta–O": 1.95, "Fe–O": 2.03, "K–O": 2.82}, "neighbours": {"K1": "12 O at 2.83 Å [KO₁₂ cuboctahedron]", "K2": "12 O (3 at 2.82, 6 at 2.83 and 3 at 2.85 Å) [KO₁₂ cuboctahedron]", "Fe": "6 O at 2.03 Å [FeO₆ octahedron]", "Ta": "6 O (3 at 1.95 and 3 at 2.02 Å) [TaO₆ octahedron]", "O1": "2 Ta at 2.02 Å (180° apart) and 4 K (2 at 2.83 and 2 at 2.85 Å)", "O2": "1 Ta at 1.95 Å, 1 Fe at 2.03 Å (Ta–O–Fe 179°) and 4 K (1 at 2.82 and 3 at 2.83 Å)"}, "shortest_distances_of_other_pairs_Å": {"K–Ta": 3.42, "K–Fe": 3.46, "Fe–Ta": 3.98, "K–K": 3.98}, "lowest_mixture_of_other_formulas": [{"formula": "KTaO3", "space_group": "Pm-3m", "share_of_atoms": 0.667, "formation_energy_eV_per_atom": -3.017, "structure_is_from": "the Materials Project"}, {"formula": "K2Fe4O7", "space_group": "P-31m", "share_of_atoms": 0.144, "formation_energy_eV_per_atom": -1.768, "structure_is_from": "the Materials Project"}, {"formula": "KO2", "space_group": "Immm", "share_of_atoms": 0.133, "formation_energy_eV_per_atom": -1.043, "structure_is_by_analogy": true}, {"formula": "Fe2O3", "space_group": "R-3c", "share_of_atoms": 0.056, "formation_energy_eV_per_atom": -1.703, "structure_is_from": "the Materials Project"}], "energy_above_that_mixture_meV_per_atom": 127}, "notes_on_the_results": {"notes": ["Through its 6 O, Fe shares corners with 6 Ta. Through its 6 O, Ta shares corners with 3 Fe and 3 Ta (Ta–O–Ta 180°). That count leaves out K.", "The Fe ions lie on a symmetry axis and, by a rough count from the net moment, may have their d level partly filled. Uniform strains that split it led to no clearly lower state, but no run started from a Jahn–Teller distortion that alternates from ion to ion. So r²SCAN+U could have missed a gap that needs such a distortion, or an order of the orbitals or charges.", "Occupations of the d shells' natural orbitals, out of 1 for each spin, with U = 2.5 eV on Fe: Fe, majority 1.00 × 3, 0.99 × 2 and minority 0.23 × 2, 0.10 × 3.", "The electrons with a U may settle in several states, and this is the lowest that a search found in this cell.", "Its Fermi level lies about 0.5 eV below a gap of about 2.1 eV, with 2 holes between them for every 15 atoms.", "The crystal comes out as a metal with its U, which suits insulators: a U favours moments, and an order of charges or orbitals that would open a gap can be missed."]}, "run_times": {"relaxation_and_ground_state": ["The learned potential PET-OMat, first guess at the structure, which DFT may not use (15 atoms): 8 s on 4 vCPUs (AMD EPYC).", "r²SCAN+U single point, 8 runs (15 atoms): from 7 s (36 k-points, spin-polarised, light settings) to 14 s (144 k-points, spin-polarised, light settings) on 4 vCPUs, summing to 87 s.", "r²SCAN+U single point, 10 runs (spin-polarised): from 6 s (15 atoms, 5×5×5 k-mesh, light settings) to 50 s (60 atoms, 144 k-points) on 16 vCPUs, summing to 3.5 min.", "r²SCAN+U search for the lowest filling of the orbitals, 2 runs (15 atoms, 18 k-points, spin-polarised, light settings): 5 to 10 s each on 4 vCPUs.", "r²SCAN+U relaxation, 3 runs (spin-polarised): from 38 s (30 atoms, 144 k-points, 6 steps) to 88 s (60 atoms, 98 k-points, 5 steps) on 16 vCPUs (Intel Xeon), summing to 3.1 min.", "r²SCAN+U single point with band energies, 2 runs (15 atoms, 576 k-points, spin-polarised): 14 s (bands at 131 k-points) and 20 s (bands at 6 k-points) on 16 vCPUs.", "r²SCAN+U single point with density of states (15 atoms, 5×5×5 k-mesh, 10×10×10 k-mesh for the density of states, spin-polarised): 15 s on 16 vCPUs (Intel Xeon).", "r²SCAN+U+SOC single point with density of states (15 atoms, 5×5×5 k-mesh, 10×10×10 k-mesh for the density of states): 61 s on 16 vCPUs (Intel Xeon).", "Together these used 2.4 vCPU-hours."]}}